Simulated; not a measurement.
{"property": "capture of carriers at a defect's level", "host": "zinc-blende GaAs", "formula": "GaAs", "space_group": "F-43m", "defect": "Si on a site of Ga next to a vacancy of Ga", "symbol": "Si_Ga–v_Ga", "level": "(0/-1)", "series": ["Capture at the levels of Si_Ga–v_Ga in zinc-blende GaAs", "Capture at the (0/-1) level of Si_Ga in zinc-blende GaAs, alone and with a neighbouring defect", "Capture at the (0/-1) level of v_Ga in zinc-blende GaAs, alone and with a neighbouring defect"], "method": "Every value is calculated by DFT, and not measured, in our plane-wave PAW DFT code. Each is under its method's name: the screened hybrid HSE06; DD-r²SCAN, which is r²SCAN with a share of 1/ε∞ = 0.086 of unscreened exact exchange; the middle-range hybrid HISS; or plain r²SCAN, whose gap is too narrow. The cell has 216 sites, on r²SCAN's lattice, with one mean-value k-point and smooth cutoffs centred on 300 eV (HSE06 and HISS) and 360 eV (DD-r²SCAN and r²SCAN). The defect's runs and the band edges take large frozen cores for As. Each charge's start came from a search of many sites, shapes and spins in r²SCAN and HSE06, on an earlier build. HSE06 relaxed those starts. To find two states that a downhill path joins, one charge's structure is then given the other charge and relaxed. Each method relaxed both states at those spins, and followed each along the line through the minima, with closed shells kept unpolarised. Lower electronic states were searched for at both minima's structures, and not at the other points. The points take a looser SCF tolerance than the default, which moved a test's energy by under 0.2 meV. Where the carrier leaves its orbital on the defect, the difference of the two curves is extended as a straight line. Levels have Kumagai and Oba's correction (Phys. Rev. B 89, 195205), and count from that method's own band edges. The ions beyond the cell are added, as a second vibration that a point charge displaces, to the relaxation energies, Huang–Rhys factors, light, barriers and cross-sections. Cross-sections follow Alkauskas, Yan and Van de Walle (Phys. Rev. B 90, 075202), on each method's anharmonic curves. All take HSE06's electron–phonon coupling with the bands within 26 meV of the edge, uncorrected for the cell's charge, and a point charge's Sommerfeld factor at HSE06's harmonic mean mass. That analysis is by our own code. There is no spin–orbit coupling, dispersion term, vibrational entropy or narrowing of the gap by vibrations.", "lab_check": {"result": "This kind missed most of the marks that were set before it was compared with measurements. Only its levels passed. The figures are HSE06's, mostly for Si, Ge and GaN, and no gate oxide or silicon nitride was checked.", "levels": "Passed in HSE06 and DD-r²SCAN, and missed in the other two. 55 of 57 were found, and missed by 0.13 eV on average (10% of the gap), and by up to 0.67. DD-r²SCAN's missed by 0.13, HISS's by 0.18 and r²SCAN's by 0.28. Differences within a host missed by 0.14 eV, which is 90% of their mean size, though those over 0.2 eV had the right sign in 93% of pairs. The only three in oxides (Ga₂O₃ and ZnO) were all about 0.4 eV too shallow (34 to 71% of their depth). HSE06's gaps of GaN and AlN are 8% too narrow, and the other hybrids' 5 to 16% too wide. Oxides' gaps may be further off.", "relaxation_energies": "Missed. 20 were too large by 0.17 eV on average (53% of the measured mean), as an offset and not a factor, and the other hybrids' were larger still. In GaN about 0.07 eV of that comes from how the measured ones are defined. Changes within a host were good to 28%, and those over 0.1 eV had the right sign in 96% of pairs. Ten phonon energies were 37% too low, largely as they leave out the ions beyond the cell.", "light": "Missed. All 16 energies were too low, by 0.45 eV on average (17%; DD-r²SCAN's missed by 12% and HISS's by 11%) and by up to 1.3 in ZnO, though changes over 0.2 eV within a host all had the right sign. Ten widths in GaN were within 11% on average, but their order was unreliable.", "cross_sections": "Missed badly. 30 of 44 got a value. The 16 that release under three times their relaxation energy were off by a median factor of 10, and by up to 10⁵. The other 14 were off by a median factor of about 6,000, and by up to 10¹⁰ or more, nearly all too low, as were all 7 at attractive centres.", "barriers": "Missed. The cross-sections' own had a value for only 11, which missed by 0.02 eV on average, or as much as their size. Of the 16 classical barriers on the curves, 8 were under 0.1 eV, and the rest were 0.12 to 2.3 eV. So a high barrier or a small cross-section here doesn't show that the real capture is slow."}, "known_error": "A random sample, of 69 levels of 25 defects, was repeated in HSE06 in a cell about twice as large, at one k-point. In gaps over 2 eV the levels moved by 0.3% of the gap on average, the relaxation energies by 1.5% of their mean and the barriers by 5% of theirs. In narrower gaps those were 1.3%, 7% and 27%, the last mostly in a few cases. Cross-sections typically moved under twofold, but at worst by over 10⁵ (in Ge). By the later, fuller set of those repeats, about one in nine distances between the minima, and one in seven Huang–Rhys factors, moved by 10% or more. Searching 26 crossings in all coordinates changed their barriers by about 20% of their mean, and lowered 5 by over 0.1 eV. In a small cell, VASP's HSE06 repeated 172 sums of the two relaxation energies to 0.3% of their mean in the wider gaps, and to 0.5% in the narrower. In one more it ended in another electronic state, and was 55% higher. A barrier that rests on an extended curve is rough. Searching 61 defects again, with three times the random moves, found a lower state at 7 of their 183 stable charges (4%).", "definitions": "Q is the mass-weighted distance along the straight line from the higher charge's minimum (x = 0) to the lower's (x = 1). A charge's relaxation energy is its energy at the other's structure above its own minimum. Its phonon energy is from the cell's curvature along Q about that minimum, and its Huang–Rhys factor counts the phonons in its relaxation. A barrier on the curves is the least classical energy at which the two states meet, with the carrier at its band's edge. Tunnelling or a crossing off the line can make a real activation energy far lower, and a repulsive centre's field adds to it. Marcus's is (released − λ)²/4λ, for the mean relaxation energy λ, where the two are within twofold. A capture is inverted if it releases more than the final charge's relaxation energy. Light's energies are vertical ones, between the level and that band's edge. They're given where they lie in the gap and both charges keep the carrier on the defect, and don't show that it glows. A width is at half height, for a Gaussian. It takes one vibration along the line for all those in the cell, and so is narrower than they would give wherever soft and stiff ones both take part. A cross-section is for direct capture by many phonons alone, into one final structure, and is the coefficient over √(3kT/m), with the density-of-states mass. It leaves out capture through excited or hydrogen-like states, other vibrations, Auger capture and light, so a real one can be far larger. The carrier is taken to be in its band, though many oxides trap holes by themselves. A host's atom between the sites, with an empty site beside it, has sometimes just swung aside by about 1 Å, with its bonds whole. A small v is a vacancy.", "notes_with_values_in_HSE06_unless_they_name_another_method": ["Some of these results are doubtful; see the notes after them."], "band_gap_eV": {"HSE06": 1.35, "DD-r²SCAN": 1.35, "HISS": 1.72, "r²SCAN": 0.96}, "level_above_valence_band_eV": {"HSE06": 0.22, "DD-r²SCAN": 0.25, "HISS": 0.42, "r²SCAN": 0.09}, "distance_between_the_minima_u½Å": {"HSE06": 3.58, "DD-r²SCAN": 3.46, "HISS": 4.22, "r²SCAN": 1.73}, "longest_move_of_an_atom_Å": {"HSE06": 0.28, "DD-r²SCAN": 0.27, "HISS": 0.36, "r²SCAN": 0.11}, "part_of_each_relaxation_energy_from_ions_beyond_the_cell_eV": 0.01, "states": [{"charge": 0, "net_spin_μB": 2, "structure_in_HSE06": "One Si lies on a 4-fold site of Ga, with 4 As at 2.36 to 2.40 Å. A 4-fold site of Ga is empty, 3.97 Å from the Si.", "relaxation_is_a_rough_one_from_an_extended_curve_in": "HSE06 and DD-r²SCAN", "relaxation_energy_eV": {"HSE06": 0.14, "DD-r²SCAN": 0.15, "HISS": 0.26, "r²SCAN": 0.04}, "phonon_energy_meV": {"HSE06": 10, "DD-r²SCAN": 10, "HISS": 12, "r²SCAN": 9}, "Huang_Rhys_factor": {"HSE06": 13.0, "DD-r²SCAN": 13.0, "HISS": 20.0, "r²SCAN": 3.5}}, {"charge": -1, "net_spin_μB": 1, "structure_in_HSE06": "One Si lies on a 4-fold site of Ga, with 4 As at 2.35 to 2.41 Å. A 4-fold site of Ga is empty, 3.98 Å from the Si.", "relaxation_energy_eV": {"HSE06": 0.2, "DD-r²SCAN": 0.19, "HISS": 0.35, "r²SCAN": 0.06}, "phonon_energy_meV": {"HSE06": 12, "DD-r²SCAN": 13, "HISS": 14, "r²SCAN": 12}, "Huang_Rhys_factor": {"HSE06": 15.0, "DD-r²SCAN": 14.0, "HISS": 25.0, "r²SCAN": 4.2}}], "electron_capture": {"reaction": "Si_Ga–v_Ga(0) + e⁻ → Si_Ga–v_Ga(-1)", "centre": "neutral", "energy_released_eV": {"HSE06": 1.13, "DD-r²SCAN": 1.1, "HISS": 1.3, "r²SCAN": 0.87}, "barrier_rests_on_an_extended_curve_in": "HSE06, DD-r²SCAN, HISS and r²SCAN", "barrier_on_the_curves_eV": {"HSE06": "1.3 to 2.3, by where the extension begins", "DD-r²SCAN": "1.5 to 2.3, by where the extension begins", "HISS": 0.62, "r²SCAN": "over 2.5"}, "Marcus's_barrier_eV": {"HSE06": 1.35, "DD-r²SCAN": 1.3, "HISS": 0.81, "r²SCAN": "over 2.5"}, "emitted_light_eV": {"HSE06": 0.93, "DD-r²SCAN": 0.91, "HISS": 0.94, "r²SCAN": 0.81}, "its_width_at_0_K_eV": {"r²SCAN": 0.08}, "absorbed_light_that_frees_the_carrier_eV": {"HISS": 1.55, "r²SCAN": 0.91}, "doubts_on_the_cross_section": "The coupling was taken at a minimum beyond the stretch over which the curves follow one orbital, so it may be another orbital's.", "direct_multiphonon_cross_section_at_300_K_cm²": {"HISS": "under 1e-24", "r²SCAN": "under 1e-24"}, "in_HSE06": {"coupling_eV_per_u½Å": 0.0019, "coupling_taken_at": "Si_Ga–v_Ga(0)", "Sommerfeld_factor_at_300_K": 1.0}}, "hole_capture": {"reaction": "Si_Ga–v_Ga(-1) + h⁺ → Si_Ga–v_Ga(0)", "centre": "attractive", "energy_released_eV": {"HSE06": 0.22, "DD-r²SCAN": 0.25, "HISS": 0.42, "r²SCAN": 0.09}, "barrier_rests_on_an_extended_curve_in": "HSE06, DD-r²SCAN, HISS and r²SCAN", "barrier_on_the_curves_eV": {"HSE06": 0.01, "DD-r²SCAN": 0.02, "HISS": 0.06, "r²SCAN": 0.02}, "Marcus's_barrier_eV": {"HSE06": 0.0, "DD-r²SCAN": 0.01, "HISS": 0.01, "r²SCAN": 0.01}, "emitted_light_eV": {"HISS": 0.16}, "its_width_at_0_K_eV": {"HISS": 0.1}, "absorbed_light_that_frees_the_carrier_eV": {"HSE06": 0.41, "DD-r²SCAN": 0.43, "HISS": 0.77, "r²SCAN": 0.15}, "doubts_on_the_cross_section": "The coupling was taken at a minimum beyond the stretch over which the curves follow one orbital, so it may be another orbital's. A value over 7.3e-14 cm² passes what s-wave scattering allows at 300 K, so it only shows that the capture is very fast.", "direct_multiphonon_cross_section_at_300_K_cm²": {"HSE06": 2.6e-13, "DD-r²SCAN": 1.8e-13, "HISS": 8.3e-14, "r²SCAN": 1.2e-13}, "its_range_among_the_hybrids_in_decades": 0.5, "in_HSE06": {"coupling_eV_per_u½Å": 0.018, "coupling_taken_at": "Si_Ga–v_Ga(0)", "Sommerfeld_factor_at_300_K": 4.5, "coefficient_at_300_K_cm³_per_s": 4e-06, "cross_section_cm²": {"150 K": 4.4e-13, "450 K": 1.8e-13}, "its_activation_energy_near_300_K_eV": -0.02}}, "agreement_between_methods": {"the_level_lies": {"in the gap's lower half": "HSE06, DD-r²SCAN, HISS and r²SCAN"}, "the_lower_barrier_on_the_curves_is": {"the hole's": "HISS and r²SCAN"}, "the_electron's_capture_is": {"inverted": "HSE06, DD-r²SCAN, HISS and r²SCAN"}, "the_hole's_capture_is": {"inverted": "HSE06, DD-r²SCAN, HISS and r²SCAN"}, "range_of_λ_among_the_hybrids_as_percent_of_its_mean": 64}, "atoms_in_HSE06": {"orbital_that_takes_the_carrier": "By Löwdin's projections at x = 0.5 and one k-point, which can make like atoms differ, it has 28% on As7 (mostly p), 9% on As1 (mostly p) and 5% on As3 (mostly p), and 18% on the half of the atoms that is furthest from the defect.", "bonds_and_near_distances_that_change_most_Å_from_0_to_-1": ["As3–As7 3.912 → 3.637", "As7–As2 3.902 → 3.677", "As1–As7 3.655 → 3.513", "As7–Ga2 2.458 → 2.424", "As11–Ga4 2.446 → 2.478", "As1–Ga1 2.451 → 2.419", "As8–Ga2 2.454 → 2.482", "Ga3–As9 2.448 → 2.475", "Ga4–As10 2.452 → 2.479"], "shortest_distances_between_a_vacancy's_neighbours_Å": ["As–As 3.59 → 3.55 (4.01 in the perfect crystal)", "As–As 3.66 → 3.51 (4.01 in the perfect crystal)", "As–As 3.65 → 3.66 (4.01 in the perfect crystal)", "As–As 3.73 → 3.72 (4.01 in the perfect crystal)", "As–As 3.91 → 3.64 (4.01 in the perfect crystal)", "As–As 3.90 → 3.68 (4.01 in the perfect crystal)"], "columns": "atom | place at x = 0, in Å from the defect's middle | move to x = 1, in Å | moments at x = 0 and 1, in μB | Bader charges likewise", "nearest_atoms": ["Si1 | -1.40 -1.41 0.04 | -0.02 0.00 0.01 | 0.01 0.00 | 1.19 1.18", "As1 | 0.24 2.67 -1.26 | -0.05 -0.03 -0.02 | 0.10 0.02 | -0.64 -0.63", "As2 | 0.09 0.03 1.18 | -0.01 0.01 -0.03 | 0.06 0.03 | -0.68 -0.65", "As3 | 2.78 0.05 -1.41 | 0.02 0.01 0.02 | 0.47 0.45 | -0.57 -0.56", "As4 | -2.82 -2.82 1.35 | -0.01 -0.01 0.00 | 0.01 0.00 | -0.88 -0.90", "As5 | -0.07 -2.80 -1.40 | -0.01 0.01 0.01 | 0.00 0.00 | -0.89 -0.90", "As6 | -2.77 -0.05 -1.40 | -0.01 0.00 -0.01 | 0.00 0.00 | -0.88 -0.88", "As7 | 2.80 2.83 1.34 | -0.11 -0.20 -0.15 | 0.50 0.07 | -0.58 -0.65", "Ga1 | -1.29 1.47 -2.75 | -0.04 0.03 -0.02 | 0.02 0.00 | 0.78 0.77", "Ga2 | 4.19 1.40 2.77 | -0.02 0.10 -0.03 | 0.03 0.00 | 0.80 0.77", "Ga3 | 1.38 4.23 2.77 | 0.10 -0.09 -0.08 | 0.03 0.02 | 0.80 0.78", "Ga4 | 4.21 4.25 -0.07 | -0.05 -0.07 0.11 | 0.03 0.00 | 0.80 0.78", "As8 | 2.77 -0.03 4.18 | 0.02 0.03 -0.02 | 0.00 0.00 | -0.81 -0.82", "As9 | -0.03 5.65 1.36 | 0.02 -0.04 0.00 | 0.00 0.00 | -0.81 -0.82", "As10 | 5.65 2.83 -1.46 | -0.01 0.02 0.03 | 0.00 0.00 | -0.81 -0.82", "As11 | 2.80 5.66 -1.48 | 0.01 -0.04 0.03 | 0.00 0.00 | -0.81 -0.82"]}, "curves_in_HSE06": {"columns": "x | Q in u½Å | the cell's energy in eV above its own minimum, of Si_Ga–v_Ga(0) | of Si_Ga–v_Ga(-1). Brackets mark a point that the curve leaves out, as one charge's electrons are changing their state there or before it, and a dash one that wasn't obtained.", "points": ["-3.52 | -12.61 | 2.590 | –", "-2.60 | -9.30 | 1.395 | –", "-1.75 | -6.28 | 0.616 | (0.927)", "-0.98 | -3.51 | 0.180 | (0.468)", "0.00 | 0.00 | 0.000 | (0.185)", "0.25 | 0.90 | 0.010 | 0.117", "0.50 | 1.79 | 0.035 | 0.055", "0.75 | 2.69 | 0.073 | 0.014", "1.00 | 3.58 | (0.115) | 0.000", "1.79 | 6.41 | (0.317) | 0.150", "2.57 | 9.22 | (0.771) | 0.601", "3.40 | 12.19 | – | 1.374", "4.38 | 15.68 | – | 2.498"]}, "host_crystal": {"primitive_cell_Å": ["2.8340 -2.8341 0.0000", "-2.8340 0.0000 -2.8340", "2.8340 2.8341 0.0000"], "supercell_matrix": [[3, 6, 3], [3, 0, 3], [3, 0, -3]], "nearest_image_Å": 17, "means_over_directions_in_r²SCAN": {"optical_permittivity": 11.67, "static_permittivity": 13.6, "mean_longitudinal_optical_phonon_meV": 36}, "masses_of_one_band_and_valley_in_HSE06": {"electron": {"density_of_states": 0.061, "harmonic_mean": 0.061}, "hole": {"density_of_states": 0.58, "harmonic_mean": 0.13}}}, "notes_on_the_results": {"notes_with_values_in_HSE06_unless_they_name_another_method": ["In the search for starts Si_Ga–v_Ga(0) had another spin within 0.1 eV, so its spin is undecided.", "In HSE06 and DD-r²SCAN the range of the electron's barrier includes an extension from a point at which two orbitals seem to mix, which tends to be too high.", "In HSE06 and DD-r²SCAN the curves leave out one or more points at or between the minima, from where the energy or slope breaks from their trend, so barriers beyond that are less sure.", "In HISS the carrier changes its orbital on the defect between the minima. The curves keep to one orbital, so barriers beyond that change are less sure.", "In r²SCAN the carrier's orbital reaches across much of the cell, so its values may depend on the cell's size.", "In this host bonds that should be equal can come out slightly unequal. "]}, "run_times": ["HSE06 relaxation and search for lower electronic states in our DFT code, 3 runs (215 atoms): 34 to 69 s each on one H100.", "HSE06 in our DFT code: both charges' relaxations, the points of both curves, and the searches for lower electronic states (215 atoms): 348 s on one H100.", "HSE06 relaxation of the perfect supercell, and band edges in the primitive cell, in our DFT code (216 atoms): 13 s on one H200.", "HSE06 electron–phonon couplings with the band edges in our DFT code (215 atoms): 123 s on one H100.", "DD-r²SCAN in our DFT code: both charges' relaxations, the points of both curves, and the searches for lower electronic states (215 atoms): 444 s on one H100.", "DD-r²SCAN relaxation of the perfect supercell, and band edges in the primitive cell, in our DFT code (216 atoms): 17 s on one H100.", "HISS in our DFT code: both charges' relaxations, the points of both curves, and the searches for lower electronic states (215 atoms): 425 s on one H100.", "HISS relaxation of the perfect supercell, and band edges in the primitive cell, in our DFT code (216 atoms): 24 s on one H100.", "r²SCAN in our DFT code: both charges' relaxations, the points of both curves, and the searches for lower electronic states (215 atoms): 3,029 s on 32 vCPUs (Intel Xeon 6975P-C).", "r²SCAN relaxation of the perfect supercell, and band edges in the primitive cell, in our DFT code (216 atoms): 34 s on 32 vCPUs (AMD EPYC)."]}